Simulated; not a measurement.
{"formula": "LiTl2NbS4", "space_group": "Fddd", "property": "effective masses", "method": {"name": "r²SCAN+rVV10 without spin–orbit coupling or phonons, as the bare bands' conductivity masses, averaged over each edge's carriers at 300 K", "program": "The DFT code and BoltzTraP2 26.3.1", "known_error": "In our tests against HSE06 with spin–orbit coupling, r²SCAN's mean masses were 8% off for the electrons of 12 semiconductors and 13% off for the holes of nine, which were mostly too light."}, "notes": ["A carrier's mass is the harmonic mean over directions.", "The distance to the next band is the least at one k-point, among the states within 0.1 eV of the edge.", "Spin–orbit coupling on its heavy atoms can change the masses markedly.", "Coordinates of k are in the reciprocal axes of the conventional cell.", "The remaining notes are on the crystal's structure and ground state.", "The gap in r²SCAN+rVV10 is typically 20 to 30% too narrow, by our tests."], "values": {"electron_mass_mₑ": 1.3, "electron_masses_by_direction_mₑ": {"along a": 0.72, "along b": 1.9, "along c": 3.1}, "electron_density_of_states_mass_mₑ": 3.5, "effective_density_of_conduction_states_at_300_K_per_cm3": 1.7e+20, "conduction_bottom_at": "near k = (0.14, 0, 0)", "distance_to_the_next_conduction_band_eV": 0.0, "hole_mass_mₑ": 0.83, "hole_masses_by_direction_mₑ": {"along c": 0.65, "along b": 0.82, "along a": 1.2}, "hole_density_of_states_mass_mₑ": 1.3, "effective_density_of_valence_states_at_300_K_per_cm3": 3.8e+19, "valence_top_at": "near k = (0.33, 1, 1)", "distance_to_the_next_valence_band_eV": 0.14}, "structure": {"origin_choice": 2, "cell": {"a": 5.946, "b": 12.869, "c": 22.157}, "sites": [["Li", "8a", 0.125, 0.125, 0.125], ["Tl", "16g", 0.125, 0.125, 0.4482], ["Nb", "8b", 0.125, 0.125, 0.625], ["S", "32h", 0.0993, 0.2744, 0.934]], "relaxed_in": "r²SCAN+rVV10", "starting_structure": "a calculated one, made by putting other elements into a structure from the Materials Project or the Crystallography Open Database and relaxing it with the learned potential PET-OMat"}, "ground_state": {"method": "r²SCAN+rVV10", "program": "dft", "energy_above_hull_meV_per_atom": 47, "magnetic_order": "none"}, "run_times": {"this_property": ["r²SCAN+rVV10 single point with band energies, 6 runs (16 atoms, 20 k-points): from 9 s (bands at 42 k-points) to 34 s (bands at 320 k-points) on 16 vCPUs (Intel Xeon), summing to 1.9 min.", "r²SCAN+rVV10 single point with band energies (16 atoms, 20 k-points, bands at 1 k-point): 5 s on 4 vCPUs (AMD EPYC).", "BoltzTraP2, band interpolation and Boltzmann transport (16 atoms, 10 bands, 538 irreducible k-points): 15 s on 4 vCPUs (Intel Xeon).", "Together these used 32 vCPU-minutes."]}}